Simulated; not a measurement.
{"formula": "Na3SbS4", "space_group": "P-42_1c", "property": "large polarons", "method": {"name": "r²SCAN, by Fröhlich's model and Feynman's solution of it, from the band masses, the Born charges and the vibrations at Γ", "program": "dft", "known_error": "In our tests on six simple semiconductors and halides, the electrons' coupling lay within 20% of the value that follows from measurements in five (listed by Devreese, arXiv:cond-mat/0004497) and was half of it in CuCl (whose measured phonon we took from memory), and holes, edges of d or f bands and compounds of Pb, Bi or Po weren't tested."}, "notes": ["Spin–orbit coupling is left out. Where an edge is made of the levels of Sb, other than s levels, it can change that carrier's mass severalfold, and the other values change with the mass.", "Masses are in electron masses, at the polar phonons' energy from each band edge, and α is the Fröhlich coupling. The model leaves out short-range forces, which can trap a carrier whatever its α.", "The remaining notes are on the crystal's structure and ground state.", "The gap in r²SCAN is typically 20 to 30% too narrow, by our tests."], "values": {"electron_frohlich_coupling": 3.7, "electron_polaron_binding_meV": 90, "electron_polaron_mass_m_e": 2.1, "hole_frohlich_coupling": 4.36, "hole_polaron_binding_meV": 106, "hole_polaron_mass_m_e": 4.1, "mean_longitudinal_polar_phonon_meV": 23}, "structure": {"cell": {"a": 7.133, "c": 7.34}, "sites": [["Na", "2a", 0, 0, 0], ["Na", "4d", 0, 0.5, 0.0783], ["Sb", "2b", 0, 0, 0.5], ["S", "8e", 0.1702, 0.2104, 0.3191]], "relaxed_in": "r²SCAN", "starting_structure": "a measured one from the Crystallography Open Database"}, "ground_state": {"method": "r²SCAN", "program": "dft", "energy_above_hull_meV_per_atom": 0, "magnetic_order": "none"}, "notes_on_the_results": {"notes": ["ε∞ is 4.28 and ε₀ is 12.7, and 1/ε∞ − 1/ε₀, as a mean over directions, is 0.155. The longitudinal polar modes that screen most lie between 10 and 50 meV. One mean stands for them only roughly.", "Electrons, at Γ: the conductivity mass is 0.89, and α uses ⟨√m⟩² = 0.88. Summed over the polar modes, α is 3.70, and with a mean phonon of 23 meV the length √(ħ/2mω) is 13.7 Å. The polaron is bound by 89.8 meV, and its mass is 2.1.", "Holes, at Γ: the conductivity mass is 1.3, and α uses ⟨√m⟩² = 1.2, over 3 bands. Summed over the polar modes, α is 4.36, and with a mean phonon of 23 meV the length √(ħ/2mω) is 11.7 Å. The polaron is bound by 106 meV, and its mass is 4.1. The bands' mixing, which is left out, would make the polaron heavier. By direction and band, the masses run from about 0.75 to 2.9 or more, so one mass stands for them only roughly."]}, "run_times": {"this_property": ["r²SCAN DFPT Γ-point phonons, permittivity and Born charges with their ground state (16 atoms, 48 k-points, further k-points of its own for the field's response): 31 s on 16 vCPUs (AMD EPYC).", "r²SCAN single point with band energies (16 atoms, 36 k-points, bands at 49 k-points): 11 s on 16 vCPUs (Intel Xeon).", "r²SCAN single point with band energies (16 atoms, 36 k-points, bands at 11 k-points): 19 s on 4 vCPUs (Intel Xeon).", "Together these used 12 vCPU-minutes."]}}